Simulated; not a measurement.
{"formula": "CeTi4S8", "space_group": "R-3m", "property": "relaxed structure and formation energy", "method": {"name": "r²SCAN", "program": "dft", "known_error": "On compounds other than oxides and halides in our tests, it missed measured formation enthalpies by 0.06 eV per atom and volumes by 1.6% on average. Its competing phases and elements may have used any of our builds. Put on one zero, their energies agreed within 0.13 meV per atom in nine of ten, but about one magnetic run in fifty ended in another state."}, "notes": ["A learned potential took the relaxation's first steps, and DFT finished it. No distortion of lower symmetry was looked for, except any that an order of spins or orbitals brings, so the crystal may be unstable against one.", "The hull is built from a list of measured and predicted phases of these elements, in the same method. Most of those were relaxed by a learned potential and then loosely by DFT, which in a few left the potential's cell as it was.", "In our tests the cohesive energies of 22 transition metals missed by 0.4 eV per atom on average, and a compound carries its elements' errors in proportion.", "The states at the Fermi level are averaged over about 0.1 eV.", "A label such as Ti1 counts that element's sites, in the structure's order.", "The formation energy is relative to fcc Ce, ω-Ti (lower in r²SCAN than its usual form) and orthorhombic S₈.", "Our list of phases has no other structure of this formula, so none was compared.", "r²SCAN leaves the 4f electron of trivalent Ce at the Fermi level, which can make an insulator a metal. A partly filled 4f shell has several states in r²SCAN, and a calculation can end in one that is up to 0.1 eV per atom above the lowest.", "Without a U, r²SCAN can turn an insulating sulfide or selenide with moments into a metal, as r²SCAN did GaV₄S₈ in our tests, though most such metals had no gap in HSE06 either.", "r²SCAN can give a metal moments that are too large, or that the real one lacks, and can choose the wrong order.", "The moment on Ce is the spin alone, without the orbital moment, which opposes the spin and is usually larger."], "caution": "Some of these results are doubtful; see the notes after them.", "values": {"formation_energy_eV_per_atom": -1.75, "energy_above_hull_meV_per_atom": 9, "cohesive_energy_eV_per_atom": 5.31, "band_gap_eV": 0.0, "states_at_fermi_level_per_eV_per_atom": 0.6, "unenhanced_sommerfeld_coefficient_mJ_per_K2_per_mol_of_atoms": 1.41, "density_g_per_cm3": 3.55, "volume_Å3_per_atom": 21.19, "magnetic_order": "antiferromagnetic", "kind_of_order_is_decided_in_this_method": true, "net_moment_μB_per_formula_unit": 0.0, "dimensions_of_bonding": 3, "is_polar": false, "nearest_neighbours_Å": {"Ti–S": 2.43, "Ce–S": 2.78}, "neighbours": {"Ce": "6 S at 2.78 Å [CeS₆ octahedron, angles 79 to 101°]", "Ti1": "6 S at 2.43 Å [TiS₆ octahedron]", "Ti2": "6 S (2 at 2.43 and 4 at 2.48 Å) [TiS₆ octahedron]", "S1": "3 Ti at 2.43 Å", "S2": "3 Ti (1 at 2.43 and 2 at 2.48 Å) and 1 Ce at 2.78 Å"}, "shortest_distances_of_other_pairs_Å": {"Ti–Ti": 3.46, "Ce–Ti": 3.88}, "lowest_mixture_of_other_formulas": [{"formula": "Ti7S12", "space_group": "P-1", "share_of_atoms": 0.487, "formation_energy_eV_per_atom": -1.574, "structure_is_from": "the Materials Project"}, {"formula": "Ti2S3", "space_group": "Cc", "share_of_atoms": 0.321, "formation_energy_eV_per_atom": -1.641, "structure_is_by_analogy": true}, {"formula": "Ce2S3", "space_group": "Pnma", "share_of_atoms": 0.192, "formation_energy_eV_per_atom": -2.422, "structure_is_from": "the Materials Project"}], "energy_above_that_mixture_meV_per_atom": 9}, "structure": {"cell": {"a": 6.918, "c": 19.936}, "sites": [["Ce", "3a", 0, 0, 0], ["Ti", "3b", 0, 0, 0.5], ["Ti", "9d", 0.5, 0, 0.5], ["S", "6c", 0, 0, 0.2362], ["S", "18h", 0.1632, 0.8368, 0.572]], "relaxed_in": "r²SCAN", "before_relaxation": {"source": "a calculated one from the Alexandria database", "space_group": "R-3m", "cell": {"a": 6.904, "c": 19.598}, "sites": [["Ce", "3a", 0, 0, 0], ["Ti", "3b", 0, 0, 0.5], ["Ti", "9d", 0.5, 0, 0.5], ["S", "6c", 0, 0, 0.2378], ["S", "18h", 0.1627, 0.8373, 0.5742]]}}, "notes_on_the_results": {"notes": ["Through its 6 S, Ce shares edges with 6 Ti, and corners with 6 Ti. Through its 6 S, Ti1 shares edges with 6 Ti, and corners with 6 Ce. Through its 6 S, Ti2 shares edges with 2 Ce and 6 Ti.", "The relaxed crystal is itself among the listed phases, one from Alexandria.", "Relaxing the crystal in its magnetic order failed or led to another order, so its structure is not its own minimum."]}, "run_times": {"relaxation_and_ground_state": ["The learned potential PET-MAD, first guess at the structure, which DFT may not use (13 atoms): 14 s on 4 vCPUs (Intel Xeon).", "r²SCAN single point, 2 runs (13 atoms): 12 s (5×5×5 k-mesh, light settings) and 31 s (50 k-points, spin-polarised) on 4 vCPUs (Intel Xeon).", "r²SCAN relaxation, 6 runs (spin-polarised): from 43 s (13 atoms, 196 k-points, 6 steps) to 12 min (26 atoms, 192 k-points, 8 steps) on 16 vCPUs, summing to 29 min.", "r²SCAN relaxation, 2 runs (26 atoms, spin-polarised, 4 steps): 18 min (72 k-points) and 21 min (192 k-points) on 32 vCPUs (Intel Xeon).", "r²SCAN single point, 5 runs (13 atoms, spin-polarised, light settings): from 56 s to 2.8 min (both of those: 4×4×4 k-mesh) on 4 vCPUs (Intel Xeon), summing to 7.2 min.", "r²SCAN single point, 5 runs (spin-polarised): from 23 s (26 atoms, 64 k-points, light settings) to 23 min (26 atoms, 192 k-points) on 16 vCPUs (Intel Xeon), summing to 33 min.", "r²SCAN single point, 2 runs (26 atoms, 192 k-points, spin-polarised): 13 to 29 min each on 32 vCPUs (Intel Xeon).", "r²SCAN single point, with its SCF unconverged (26 atoms, 192 k-points, spin-polarised): 11 min on 16 vCPUs (Intel Xeon).", "r²SCAN single point with band energies (26 atoms, 192 k-points, bands at 141 k-points, spin-polarised): 4.3 min on 16 vCPUs (AMD EPYC).", "Together these used 64 vCPU-hours."]}}